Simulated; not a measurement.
{"formula": "Ba4Hf3S10", "space_group": "I4/mmm", "property": "pair of antisites", "of": {"defect": "Ba and Hf on each other's sites", "charge": 0}, "method": {"name": "r²SCAN+rVV10 supercell, relaxed in a fixed cell", "program": "dft", "known_error": "It wasn't checked against measurement; in our tests larger cells changed it by up to 0.52 eV, and may change it by more where the two atoms aren't neighbours or leave their sites."}, "notes": ["Only the neutral defect was calculated, though in a crystal with a gap a charged one may cost less.", "An element's sites are numbered in the order in which the structure lists them.", "The values leave out spin–orbit coupling."], "caution": "The crystal's structure or ground state is in some doubt; see the notes after the results.", "values": {"energy_to_exchange_two_nearby_atoms_eV": null}, "structure": {"cell": {"a": 4.962, "c": 35.46}, "sites": [["Ba", "4e", 0, 0, 0.2999], ["Ba", "4e", 0, 0, 0.4322], ["Hf", "2a", 0, 0, 0], ["Hf", "4e", 0, 0, 0.1425], ["S", "4c", 0, 0.5, 0], ["S", "4e", 0, 0, 0.0703], ["S", "4e", 0, 0, 0.2125], ["S", "8g", 0, 0.5, 0.1389]], "relaxed_in": "r²SCAN+rVV10", "starting_structure": "a calculated one from the Materials Project"}, "ground_state": {"method": "r²SCAN+rVV10", "program": "dft", "energy_above_hull_meV_per_atom": 10, "magnetic_order": "none"}, "notes_on_the_results": {"notes": ["Its energy isn't settled. Of the 55 atoms over 5.1 Å away, it moves 2 by more than the 0.5 Å that is allowed. The largest such move is S's 0.63 Å, so the supercell may be too small for it, or the crystal unstable. The crystal itself has a lower form, into which the defect lets it relax. With both atoms back on their own sites, the supercell of 85 atoms relaxes to 3 meV per atom under the crystal, or 0.24 eV in all. There S has moved furthest, by 0.43 Å, and to within 0.1 Å the space group is P1. In a supercell of 85 atoms that repeats every 11.1 Å, the calculation gave 4.48 eV for the exchange of Ba1–Hf2 (4.06 Å). The swap is set against the supercell relaxed without it, which lies 0.24 eV under the undistorted crystal. A lone swap's energy in this crystal may be very different, so nothing here counts as a value. A learned potential (PET-OMat) finds the crystal itself ready to distort, as DFT does, so DFT started from the undistorted crystal. Other minima weren't looked for, and one may be lower.", "The remaining notes are on the crystal's structure and ground state.", "At its size, the gap in r²SCAN+rVV10 is typically 20 to 40% too narrow, by our tests, and can be under half the real one."]}, "run_times": {"this_property": ["The learned potential PET-OMat, relaxations of a supercell with an antisite pair (85 atoms, 4 defect positions): 68 s on 16 vCPUs (Intel Xeon).", "r²SCAN+rVV10 relaxation in a fixed cell, 4 runs (85 atoms, 6 k-points): from 69 s (8 steps) to 6.8 min (17 steps) on 16 vCPUs, summing to 16 min.", "r²SCAN+rVV10 relaxation in a fixed cell (85 atoms, 6 k-points, 14 steps): 10 s on one H100 GPU.", "r²SCAN+rVV10 single point, 3 runs (85 atoms): from 6 s (6 k-points, spin-polarised) to 7 s (24 k-points) on one H100 GPU, summing to 20 s.", "r²SCAN+rVV10 single point, 8 runs (85 atoms): from 66 s to 2.9 min (both of those: 6 k-points, spin-polarised) on 16 vCPUs, summing to 13 min.", "r²SCAN+rVV10 single point, 2 runs (17 atoms): 16 s (30 k-points) and 91 s (120 k-points) on 4 vCPUs (Intel Xeon 6975P-C).", "Together these used 8.3 vCPU-hours and 30 s of an H100.", "Its runs, timed or not, include those on the perfect crystal."]}}